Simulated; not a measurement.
{"formula": "Ti3InN", "space_group": "Pm-3m", "property": "plasma frequency and Fermi velocity", "method": {"name": "r²SCAN", "program": "The DFT code and BoltzTraP2 26.3.1", "known_error": "In our tests on 28 metals, its plasma frequencies missed the measured ones by 13% in the median and were mostly too high, most of all in the magnets Fe and FeSn, at 1.7 and 2.6 times the measured."}, "notes": ["BoltzTraP2 interpolated the bands from 324 irreducible k-points. The sums over the Fermi surface are at 300 K, without spin–orbit coupling. The plasma frequency is Drude's, unscreened. All electrons are taken to have one mean free path λ, which isn't calculated. Correlations that make electrons heavier are left out.", "These are the figures of the magnetic order that is given, and can change much with that order.", "The remaining notes are on the crystal's structure and ground state.", "A real form can lie above another if it is made at high pressure or temperature. DFT can also misrank two forms, as r²SCAN puts rutile above anatase, and hcp Co above bcc."], "caution": "The crystal's structure or ground state is in some doubt; see the notes after the results.", "values": {"plasma_frequency_eV": 1.0, "rms_fermi_velocity_1e5_m_per_s": 1.27, "resistivity_times_mean_free_path_1e-16_ohm_m2": 67.7}, "structure": {"cell": {"a": 4.194}, "sites": [["Ti", "3c", 0, 0.5, 0.5], ["In", "1a", 0, 0, 0], ["N", "1b", 0.5, 0.5, 0.5]], "relaxed_in": "r²SCAN", "starting_structure": "a calculated one from the Materials Project"}, "ground_state": {"method": "r²SCAN", "program": "dft", "energy_above_hull_meV_per_atom": 28, "magnetic_order": "antiferromagnetic"}, "notes_on_the_results": {"notes": ["The remaining notes are on the crystal's structure and ground state.", "The crystal lies 28 meV per atom above another structure of this formula, one from OQMD in space group Cmcm.", "DFT often gives a metal weak moments that the real one lacks, so this one's may not be real.", "In its magnetic order, a distortion strains the crystal by up to 2.8% and shifts atoms by up to 0.02 Å, which is averaged out in the structure that is given."]}, "run_times": {"this_property": ["r²SCAN single point with band energies, 5 runs (10 atoms, 864 k-points, spin-polarised): from 32 s (bands at 140 k-points) to 88 s (bands at 320 k-points) on 16 vCPUs, summing to 4.3 min.", "BoltzTraP2, band interpolation and Boltzmann transport, 3 runs (10 atoms, 18 bands): from 5 s (60 irreducible k-points) to 6 s (324 irreducible k-points) on 4 vCPUs (AMD EPYC), summing to 17 s.", "Together these used 69 vCPU-minutes."]}}